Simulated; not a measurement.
{"material": "Fm-3m ScB₁₂(111) on P6₃/mmc V₂GaC(0001)", "family": "joints between two conductors", "design": {"substrate": "V2GaC", "film": "ScB12", "fit": 1}, "method": "One abrupt interface between two stoichiometric slabs in vacuum, at 0 K, with the film strained to the substrate. Indices are on the axes of each space group's standard setting. Each crystal was relaxed beforehand in r²SCAN+rVV10 in VASP. The learned potential PET-MAD ranked its faces and endings, and with D3 chose the arrangement, and but for magnetic metals and some other magnets set the film's thinning and inner displacements and each slab's far face, which DFT holds as they are. r²SCAN+rVV10 in our DFT code (PAW, 480 eV, dipole correction) relaxed up to 6 Å on each side of the interface, and the same atoms of each slab alone, for up to three pairs of endings. The values are those of the pair with the highest work of separation less the cost of its two cuts, which is the potential's less what the bare slabs gain in DFT.", "check_against_measurements": {"summary": "The works were compared with published values for 30 pairs. The 6 pairs of solid elements, whose values rest on estimated surface energies, were 0.27 J/m² off (root mean square), but the 24 of a metal on a carbide, nitride or boride, mostly measured as liquid drops and then raised by 28% (the median by which the solid metals' calculated surface energies exceed their liquids' measured surface tensions), were 1.3 J/m² too high on average, and their differences hardly beat predicting none (1.15 against 1.26 J/m²). The work functions of 41 faces, nearly all of elements, were 0.31 eV off, and 0.11 eV too low on average. Works between other compounds, and the distance, are unchecked. About a fifth of the library was added after this comparison: most of its magnets, ordered alloys and semimetals, every crystal of over 24 atoms, and those with Pr, Nd or a noble gas.", "properties": {"work of separation": {"bar": "missed, with an error in a change of 1.18 J/m², against a bar of 0.45 and 1.44 for predicting no change", "least_change_taken_as_resolved": "1.45 J/m²"}, "contact potential": {"bar": "missed, with an error in a change of 0.41 eV, against a bar of 0.30 and 0.82 for predicting no change", "least_change_taken_as_resolved": "0.45 eV"}}}, "warnings": ["Nothing tests how far the two crystals would react in time, or whether this interface could be grown. Other faces, endings or oxygen contents can give very different values."], "caution": "Some of these results are doubtful; see the notes after them.", "substrate": {"formula": "V2GaC", "space_group": "P6_3/mmc", "lattice_lengths_A": [2.912, 2.912, 12.758], "face": "(0001)", "cells_in_the_ending": 1, "outer_planes_before_relaxing": "V, C at 1.1 Å, V at 2.2 Å", "on_the_relaxed_bare_face": "each element's outermost atom lies at a depth of 0.0 Å for V, 1.0 Å for C and 4.3 Å for Ga", "bare_work_function_eV": 4.87}, "film": {"formula": "ScB12", "space_group": "Fm-3m", "lattice_lengths_A": [7.398, 7.398, 7.398], "face": "(111)", "cells_in_the_ending": 1, "outer_planes_before_relaxing": "B₆, B₃ at 1.4 Å, Sc at 2.1 Å, B₃ at 2.8 Å", "on_the_relaxed_bare_face": "each element's outermost atom lies at a depth of 0.0 Å for B and 2.5 Å for Sc", "note": "The lattice lengths are the unstrained crystal's, and the bare levels the strained film's.", "bare_work_function_eV": 5.84}, "fit": "1 cell of ScB₁₂(111) on 3 of V₂GaC(0001), with [1-10] along [1-100], in 22.0 Å² and 63 atoms; the film is strained by −3.6% and −3.6% in the plane and +0.4% along its normal", "values": {"work_of_separation_J_per_m2": 8.3, "shortest_distance_across_A": 2.28, "contact_potential_eV": 0.98}, "standard_errors": {}, "definitions": {"work_of_separation_J_per_m2": "The energy to part the interface into two relaxed slabs, with the film still strained.", "shortest_distance_across_A": "The shortest distance between an atom of the substrate and one of the film.", "contact_potential_eV": "The film's work function less the substrate's, on the bare faces that join."}, "search": ["the learned potential PET-MAD, with D3's dispersion, relaxed 32 placings of 4 pairs of endings, and has a work of separation of 8.59 J/m² for this one", "V₂GaC ends, before relaxing and in one cell of its face, in V, C at 1.1 Å, V at 2.2 Å", "ScB₁₂ ends, before relaxing and in one cell of its face, in B₆, B₃ at 1.4 Å, Sc at 2.1 Å, B₃ at 2.8 Å"], "other_endings": [], "bonding": "shortest distance across 2.28 Å (B–V, the film's atom first); contacts within 1.17 times their covalent radii and 0.7 Å of both atoms' shortest: B–V 81.7 per nm² at 2.28–2.34 Å", "structure": {"cell_A": [[0.0, 5.044, 0.0], [-4.368, -2.522, 0.0], [0.0, 0.0, 38.4]], "symbols": "Ga V C V Ga V C V Ga V C V Ga V C V Ga V C V Ga V C V B B B Sc B B B B B B B B B B B B Sc B B B B B B B B B B B B Sc B B B B B B B B B", "substrate_atoms": 24, "positions_from_the_learned_potential_A": [[-2.91, 1.69, 7.35], [-1.46, 0.84, 9.43], [-2.91, 0.0, 10.53], [-2.91, 1.68, 11.64], [-1.46, 0.84, 13.73], [-2.91, 1.68, 15.84], [-2.91, 0.0, 16.88], [-1.46, 0.84, 18.12], [-4.37, -0.84, 7.35], [-2.91, -1.68, 9.43], [-0.0, 0.0, 10.53], [-0.0, 1.68, 11.64], [-2.91, -1.68, 13.73], [-0.0, 1.68, 15.84], [-0.0, 0.0, 16.88], [-2.91, 3.36, 18.08], [-1.46, -0.84, 7.35], [-0.0, 3.37, 9.43], [-1.46, 2.52, 10.53], [-1.46, -0.84, 11.64], [-0.0, 3.36, 13.73], [-1.45, -0.84, 15.84], [-1.46, 2.51, 16.88], [-0.0, 3.36, 18.08], [-0.46, 4.16, 31.04], [-0.44, 2.56, 31.05], [-3.44, 0.85, 31.05], [-2.9, 3.36, 30.27], [-0.97, -0.01, 29.75], [-0.95, 1.69, 29.75], [-2.43, 0.85, 29.75], [-2.93, 1.7, 28.3], [-4.34, 2.51, 28.3], [-2.92, -0.01, 28.3], [-4.33, -0.82, 28.3], [-1.45, 4.18, 28.29], [-1.45, 2.54, 28.29], [-1.95, 1.7, 26.85], [-1.94, -0.02, 26.85], [-0.45, 0.85, 26.85], [-4.36, 0.84, 26.16], [-2.41, 2.5, 25.46], [-2.41, -0.82, 25.46], [-3.9, -1.68, 25.46], [-0.02, 1.7, 24.02], [-1.43, 2.51, 24.02], [-0.02, 5.03, 24.01], [-1.43, -0.82, 24.01], [-2.9, 1.65, 24.01], [-2.91, 0.03, 24.02], [-3.43, -0.83, 22.57], [-3.38, 2.49, 22.57], [-1.91, 3.39, 22.57], [-1.45, 0.84, 21.88], [-3.88, -0.05, 21.18], [-3.84, 1.7, 21.18], [-1.01, 3.39, 21.18], [-1.47, 4.19, 19.63], [-2.92, -0.01, 19.67], [-1.46, 2.54, 19.67], [-2.92, 1.7, 19.63], [-4.34, -0.85, 19.64], [-4.35, 2.51, 19.67]], "relaxed_positions_A": [[-2.91, 1.69, 7.35], [-1.46, 0.84, 9.43], [-2.91, 0.0, 10.53], [-2.91, 1.68, 11.64], [-1.46, 0.84, 13.72], [-2.91, 1.69, 15.83], [-2.91, 0.01, 16.88], [-1.46, 0.84, 18.1], [-4.37, -0.84, 7.35], [-2.91, -1.68, 9.43], [-0.0, 0.0, 10.53], [-0.0, 1.68, 11.64], [-2.91, -1.68, 13.72], [-0.0, 1.68, 15.83], [-0.01, 0.0, 16.88], [-2.91, 3.36, 18.06], [-1.46, -0.84, 7.35], [0.0, 3.37, 9.43], [-1.46, 2.52, 10.53], [-1.46, -0.84, 11.64], [-0.0, 3.36, 13.72], [-1.46, -0.84, 15.83], [-1.46, 2.52, 16.88], [-0.0, 3.36, 18.05], [-0.46, 4.17, 31.06], [-0.45, 2.57, 31.06], [-3.44, 0.86, 31.07], [-2.91, 3.37, 30.29], [-0.97, -0.0, 29.76], [-0.95, 1.7, 29.76], [-2.43, 0.86, 29.77], [-2.93, 1.71, 28.31], [-4.34, 2.52, 28.31], [-2.92, 0.0, 28.31], [-4.34, -0.81, 28.31], [-1.45, 4.19, 28.31], [-1.45, 2.56, 28.31], [-1.96, 1.71, 26.87], [-1.95, -0.01, 26.86], [-0.46, 0.86, 26.87], [-4.36, 0.85, 26.18], [-2.41, 2.51, 25.48], [-2.41, -0.81, 25.48], [-3.91, -1.67, 25.48], [-0.02, 1.71, 24.03], [-1.43, 2.52, 24.03], [-0.02, 5.04, 24.03], [-1.43, -0.81, 24.03], [-2.91, 1.67, 24.03], [-2.91, 0.04, 24.03], [-3.43, -0.81, 22.58], [-3.39, 2.5, 22.59], [-1.91, 3.39, 22.58], [-1.46, 0.85, 21.83], [-3.87, -0.03, 21.17], [-3.85, 1.72, 21.18], [-1.01, 3.39, 21.17], [-1.47, 4.18, 19.62], [-2.92, -0.01, 19.67], [-1.47, 2.54, 19.68], [-2.92, 1.7, 19.64], [-4.35, -0.84, 19.63], [-4.36, 2.52, 19.68]], "largest_force_eV_per_A": 0.07}, "notes_on_the_results": {"warnings": ["ScB₁₂ has few states at its Fermi level, which its faces, strain or doping can therefore move, and it's calculated without spin–orbit coupling."]}, "run_times": ["structure search with the learned potential PET-MAD and D3 (63 atoms): 120 s on 16 vCPUs (AMD EPYC).", "r²SCAN+rVV10 relaxation of a slab in our DFT code, 3 runs (24 to 63 atoms): 26 to 173 s each on 16 vCPUs (AMD EPYC, Intel Xeon).", "r²SCAN+rVV10 single point of a slab in our DFT code, 3 runs (24 to 63 atoms): 87 to 400 s each on 16 vCPUs (Intel Xeon)."]}